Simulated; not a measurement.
{"material": "amorphous Si₉₁Zr₉ oxynitride with 62% N", "family": "silicate glasses and oxynitrides", "design": {"base": "Si", "second": "Zr", "second_percent": 9, "third": null, "third_percent": 0, "fourth": null, "fourth_percent": 0, "nitrogen": 62}, "nominal_atomic_percent": {"N": 37.46, "O": 22.96, "Si": 36.02, "Zr": 3.56}, "method": "One cell of this glass, which learned potentials quenched from the melt and DFT then relaxed. One cell's values scatter about the glass's. Springs kept the hot anions from pairing. So fast a quench leaves more disorder than a real glass has, and the composition may really crystallise or unmix. VASP then calculated the cells in r²SCAN+rVV10 at one k-point, without spin. A cell counts as relaxed if no force is over 0.15 eV/Å. A learned potential proposes how the ions follow a strain or a field, and directions in which it slides are pinned. That can leave one cell's modulus a fifth too high. The moduli are Voigt's averages, an upper bound. Neighbours are counted within 1.32 times the cation's usual distance to its three nearest anions, and their means are over the cations. The mean bond length averages each kind of bond's median. The formation energy is from the elements' crystals and molecules, whose runs had their own cutoff and k-meshes, with no correction. The electrons' responses are plain r²SCAN's. The spectrum is of independent electrons on a finer mesh, with the empty bands raised by HSE06's shift. Tauc's line is fitted where α is 30,000 to 200,000 per cm, and no gap is given where it ends well below the cells' lowest transitions. The index is at 633 nm, from ε∞ in a finite field, with that spectrum's dispersion.", "check_against_measurements": {"summary": "Against measurements on dense films and bulk glasses of oxides and oxynitrides, this method's mean error, and its root-mean-square error in a change, were: density 1% low and 5% (45 cases); Young's modulus 18% low and 21% (29 cases); index 1% high and 3% (34 cases); dielectric constant κ 3% low and 37% (76 cases); Tauc gap 13% low and 23% (31 cases, and 1 with no value). Over amorphous materials of all sorts, they were 1% high and 2% for 50 bond lengths, and 1% high and 13% for 53 coordination numbers. No formation energy or thermal conductivity was compared.", "properties": {"density": {"bar": "met", "least_change_taken_as_resolved": "12%"}, "Young's modulus": {"bar": "missed, with an error in a change of 21% (23% among films), against a bar of 11% and 64% for predicting no change", "least_change_taken_as_resolved": "26%"}, "refractive index": {"bar": "missed, with an error in a change of 4.1% among films, against a bar of 3.5% and 19% for predicting no change", "least_change_taken_as_resolved": "7%"}, "dielectric constant κ": {"bar": "missed, with an error in a change of 37% (45% among films), against a bar of 15% and 90% for predicting no change", "least_change_taken_as_resolved": "45%"}, "Tauc gap": {"bar": "missed, with an error in a change of 23%, against a bar of 9% and 39% for predicting no change", "least_change_taken_as_resolved": "26%"}, "mean bond length": {"bar": "missed, with an error in a change of 2.7% among films, against a bar of 2% and 22% for predicting no change", "least_change_taken_as_resolved": "4%"}, "mean coordination number": {"bar": "missed, with an error in a change of 13% (15% among films), against a bar of 10% and 69% for predicting no change", "least_change_taken_as_resolved": "17%"}}}, "atoms_in_the_cell": {"N": 38, "O": 23, "Si": 36, "Zr": 4}, "density_g_per_cm3": 3.082, "youngs_modulus_gpa": 170.119, "mean_coordination": 4.175, "mean_bond_length_angstrom": 1.765, "formation_energy_ev_per_atom": -1.701, "bulk_modulus_gpa": 114.352, "shear_modulus_gpa": 67.936, "failures": [], "structure_from_the_learned_potential": {"cubic_cell_side_angstrom": 10.71, "positions_angstrom": {"N": [[5.023, 0.516, 0.44], [10.31, 3.48, 4.209], [8.1, 0.316, 10.663], [10.653, 4.947, 9.663], [0.084, 1.086, 10.566], [5.343, 0.589, 5.42], [5.412, 6.527, 3.642], [8.578, 8.968, 2.095], [1.725, 7.57, 5.595], [10.017, 10.661, 6.868], [7.869, 10.022, 4.866], [9.168, 2.356, 8.704], [10.191, 6.038, 4.692], [1.831, 4.807, 0.898], [1.629, 7.326, 0.192], [7.343, 4.614, 2.735], [3.808, 9.001, 4.52], [5.846, 9.308, 3.178], [2.288, 10.261, 6.658], [3.788, 2.449, 7.13], [8.491, 3.088, 0.186], [9.963, 4.528, 6.997], [2.109, 10.245, 0.74], [9.878, 6.353, 1.275], [4.17, 5.984, 0.049], [3.636, 8.2, 7.888], [0.364, 1.138, 2.673], [5.043, 3.658, 4.232], [4.067, 8.666, 10.554], [7.501, 2.041, 4.159], [7.341, 1.005, 6.959], [9.652, 8.258, 5.446], [2.202, 3.102, 3.471], [6.047, 9.774, 8.967], [2.759, 5.012, 8.548], [6.445, 4.427, 10.554], [6.153, 7.212, 9.196], [6.297, 1.965, 9.337]], "O": [[1.276, 1.64, 5.305], [9.438, 2.134, 6.023], [3.859, 0.825, 3.413], [8.34, 8.481, 10.049], [6.6, 6.739, 1.22], [7.89, 4.162, 5.429], [3.323, 3.121, 9.857], [3.98, 3.673, 1.636], [7.907, 6.366, 6.432], [8.036, 8.823, 7.441], [10.413, 9.088, 0.621], [6.432, 2.601, 1.861], [7.808, 7.279, 3.779], [3.46, 0.023, 9.036], [4.298, 5.663, 5.851], [3.094, 5.463, 3.384], [3.555, 7.776, 2.174], [1.173, 2.868, 8.123], [1.007, 9.898, 4.686], [1.251, 9.26, 9.005], [1.664, 4.776, 5.896], [7.426, 4.337, 8.123], [0.372, 8.042, 3.114]], "Si": [[0.426, 5.773, 0.321], [0.896, 0.731, 1.212], [3.666, 10.307, 0.008], [4.846, 8.366, 9.072], [8.752, 9.54, 0.492], [8.296, 4.832, 6.866], [2.634, 4.279, 2.345], [7.294, 8.512, 8.83], [8.814, 2.954, 4.811], [8.894, 9.505, 6.217], [4.444, 5.272, 4.293], [8.975, 1.332, 7.316], [0.813, 0.205, 5.981], [3.291, 7.358, 0.635], [7.048, 0.78, 5.288], [2.609, 9.562, 8.147], [6.816, 6.229, 2.761], [0.316, 7.563, 4.681], [0.121, 4.66, 5.46], [6.454, 3.221, 3.446], [10.571, 3.839, 8.486], [2.956, 4.819, 10.249], [1.218, 8.949, 10.6], [7.53, 9.081, 3.448], [4.742, 10.376, 4.1], [5.895, 6.092, 10.54], [10.001, 7.827, 1.937], [6.439, 0.377, 10.114], [9.297, 1.67, 10.36], [4.618, 8.025, 3.344], [8.788, 6.849, 5.168], [2.754, 3.301, 8.184], [2.337, 9.108, 5.325], [7.416, 3.854, 1.188], [0.763, 2.294, 3.762], [7.512, 3.299, 9.394]], "Zr": [[4.93, 2.594, 0.354], [5.207, 0.999, 7.551], [3.523, 2.258, 4.866], [2.791, 6.267, 6.883]]}}, "structure_relaxed_by_dft": {"cubic_cell_side_angstrom": 10.704, "positions_angstrom": {"N": [[5.029, 0.525, 0.436], [10.296, 3.481, 4.202], [8.104, 0.321, 10.66], [10.638, 4.936, 9.661], [0.089, 1.086, 10.572], [5.333, 0.589, 5.428], [5.415, 6.522, 3.628], [8.578, 8.957, 2.087], [1.721, 7.564, 5.598], [10.019, 10.662, 6.87], [7.867, 10.021, 4.869], [9.168, 2.357, 8.704], [10.186, 6.037, 4.696], [1.817, 4.802, 0.899], [1.623, 7.322, 0.203], [7.341, 4.615, 2.737], [3.809, 8.992, 4.52], [5.851, 9.307, 3.181], [2.295, 10.266, 6.652], [3.787, 2.445, 7.118], [8.492, 3.09, 0.189], [9.948, 4.525, 6.994], [2.115, 10.251, 0.738], [9.855, 6.34, 1.28], [4.162, 5.978, 0.041], [3.639, 8.199, 7.873], [0.359, 1.116, 2.692], [5.025, 3.656, 4.221], [4.063, 8.659, 10.542], [7.484, 2.044, 4.165], [7.335, 1.004, 6.969], [9.647, 8.259, 5.44], [2.199, 3.096, 3.46], [6.056, 9.758, 8.973], [2.764, 4.997, 8.539], [6.442, 4.417, 10.548], [6.158, 7.202, 9.185], [6.3, 1.961, 9.329]], "O": [[1.281, 1.644, 5.3], [9.421, 2.135, 6.017], [3.849, 0.819, 3.418], [8.361, 8.478, 10.034], [6.595, 6.736, 1.208], [7.885, 4.171, 5.421], [3.31, 3.109, 9.853], [3.973, 3.68, 1.624], [7.894, 6.373, 6.428], [8.038, 8.821, 7.438], [10.419, 9.084, 0.624], [6.425, 2.597, 1.86], [7.806, 7.286, 3.774], [3.477, 0.02, 9.026], [4.302, 5.671, 5.844], [3.083, 5.465, 3.39], [3.549, 7.781, 2.176], [1.16, 2.853, 8.115], [0.997, 9.885, 4.694], [1.258, 9.257, 9.0], [1.665, 4.769, 5.898], [7.414, 4.333, 8.117], [0.38, 8.031, 3.104]], "Si": [[0.405, 5.758, 0.327], [0.891, 0.719, 1.227], [3.678, 10.303, 0.016], [4.846, 8.354, 9.062], [8.758, 9.542, 0.485], [8.282, 4.838, 6.862], [2.626, 4.28, 2.341], [7.3, 8.499, 8.825], [8.802, 2.954, 4.801], [8.898, 9.505, 6.218], [4.442, 5.274, 4.284], [8.969, 1.33, 7.314], [0.815, 0.212, 5.981], [3.288, 7.351, 0.639], [7.042, 0.782, 5.299], [2.614, 9.559, 8.138], [6.82, 6.231, 2.75], [0.316, 7.566, 4.679], [0.118, 4.655, 5.459], [6.443, 3.223, 3.445], [10.55, 3.827, 8.481], [2.943, 4.813, 10.243], [1.229, 8.948, 10.597], [7.54, 9.093, 3.445], [4.746, 10.365, 4.105], [5.886, 6.082, 10.526], [9.997, 7.818, 1.934], [6.44, 0.378, 10.109], [9.295, 1.673, 10.366], [4.621, 8.023, 3.34], [8.783, 6.851, 5.167], [2.742, 3.294, 8.175], [2.338, 9.099, 5.325], [7.42, 3.852, 1.19], [0.758, 2.297, 3.755], [7.508, 3.292, 9.387]], "Zr": [[4.931, 2.607, 0.345], [5.201, 0.996, 7.562], [3.519, 2.251, 4.861], [2.792, 6.26, 6.881]]}}, "run_times": ["melt and quench on the learned potential PET-MAD-S 1.6 (with VASP's single points, to correct its pressure), 6 runs (96 to 101 atoms): 6,078 to 7,705 s each on 4 vCPUs (AMD EPYC).", "r²SCAN+rVV10 relaxation in VASP, 6 runs (96 to 101 atoms): 195 to 420 s each on 16 vCPUs (AMD EPYC, Intel Xeon).", "r²SCAN response to a field in VASP, 4 runs (96 to 101 atoms): 705 to 5,355 s each on 16 vCPUs (AMD EPYC, Intel Xeon).", "r²SCAN+rVV10 force constants in VASP, 4 runs (96 to 101 atoms): 371 to 732 s each on 16 vCPUs (AMD EPYC, Intel Xeon).", "r²SCAN+rVV10 elastic constants in VASP, 6 runs (96 to 101 atoms): 542 to 986 s each on 16 vCPUs (AMD EPYC, Intel Xeon).", "HSE06 levels in VASP, 4 runs (96 to 101 atoms): 94 to 155 s each on 16 vCPUs (AMD EPYC, Intel Xeon).", "r²SCAN optical spectrum in VASP, 4 runs (96 to 101 atoms): 413 to 599 s each on 16 vCPUs (AMD EPYC, Intel Xeon)."]}